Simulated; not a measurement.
{"formula": "CaBi2O4", "space_group": "C2/m", "property": "point defect", "of": {"defect": "Bi on Ca's site"}, "method": {"name": "HSE06 supercell at one k-point, with the atoms held where r²SCAN left them after a search in PBEsol, and corrected for its size", "program": "VASP 6.6.1, with our DFT code for the band gap and the permittivities, and pydefect 0.10.1 for the correction"}, "notes": ["Charges from +3 to +1 were calculated, in a supercell of 56 atoms whose images lie 9.7 Å apart. There, at one mean-value k-point, away from Γ, VASP relaxed eleven defect structures with PBEsol, and then, with r²SCAN, the best at each charge that the defect held. A relaxation stops, often at its first step in the second functional, once it is predicted to gain under 4 meV more in the first or 8 meV in the second, and that gain is counted. One that runs out of steps may have up to 50 meV left. The size correction (after Kumagai and Oba) uses a static permittivity of 7 to 43 by axis.", "Only the nearest neighbours are listed, so longer bonds may be left out.", "In such a compound of Bi, HSE06's gap may be too wide as well as too narrow, and the levels' depths err with it."], "caution": "Some of these results are doubtful; see the notes after them.", "values": {"host_band_gap_eV": 2.91, "stable_charges": null, "transition_levels": [{"charges": "+3/+1", "above_valence_band_eV": 1.11, "below_conduction_band_eV": 1.81}, {"charges": "+1/0", "above_valence_band_eV": null, "below_conduction_band_eV": null}]}, "structure": {"cell": {"a": 11.241, "b": 3.519, "c": 6.653, "beta": 112.82}, "sites": [["Ca", "2a", 0, 0, 0], ["Bi", "4i", 0.2131, 0, 0.7294], ["O", "4i", 0.1831, 0, 0.3236], ["O", "4i", 0.368, 0, 0.0434]], "relaxed_in": "r²SCAN", "starting_structure": "a calculated one from the Alexandria database"}, "ground_state": {"method": "r²SCAN", "program": "our DFT code", "energy_above_hull_meV_per_atom": 27, "magnetic_order": "none"}, "notes_on_the_results": {"notes": ["VASP then ran HSE06 on three of the defect's structures and on the perfect cell, with the atoms held. Those are the states that were stable in r²SCAN or might become so, and the hybrid hasn't tested any other charge. The valence-band top is the perfect cell's highest level, moved by r²SCAN's step from its k-point to the true top, and the gap of 2.9 eV is HSE06's by our DFT code. These values leave out spin–orbit coupling, which narrows the ground state's gap by 0.07 eV.", "The study in r²SCAN has these doubts. No charge more negative than +1 was calculated. The defect may rearrange again to take more carriers, so which of those are stable isn't known. The hybrid ran only on its structures, so a level beside a charge of 0 isn't settled here either.", "As the Fermi level rises through the gap, the defect's charge seems to go from +3 to +1, then 0. (+3/+1) lies 1.11 eV above the valence-band top and 1.81 eV below the conduction-band bottom. It takes more than one electron at once (negative U), and there the charge +2 lies 0.18 eV higher. (+1/0) isn't settled: at a charge of 0, its electron might trap itself in so polar a crystal, and no distortion that would trap it was calculated. It isn't known whether the defect can turn negative.", "Counting from the valence-band top, the study from r²SCAN's energies, in the same gap, has (+3/+1) at 1.12 eV; (+1/0) not settled. Not all of that study's levels are settled.", "At a charge of +3, it has 6 O at 2.13 to 2.16 Å, where Ca had 6 O at 2.33 to 2.39 Å. At a charge of +1, it has 6 O at 2.36 to 2.41 Å, where Ca had 6 O at 2.33 to 2.39 Å.", "The remaining notes are on the crystal's structure and ground state.", "The crystal lies 27 meV per atom above another structure of this formula, one from the Materials Project in space group C2/c.", "Without spin–orbit coupling, a wide gap in r²SCAN of an oxide of Bi is typically within about 10% of the measured edge of absorption."], "on_the_method": {"known_error": "This sort of defect wasn't checked systematically, but donors' levels deeper than 0.1 eV were 0.3 eV from measured ones on average, and anion vacancies' 0.5 eV."}}, "run_times": {"this_property": ["Our DFT code, r²SCAN single point (7 atoms, 80 k-points): 6 s on 4 vCPUs (AMD EPYC).", "Our DFT code, HSE06 single point with band energies (7 atoms, 80 k-points, bands at 2 k-points): 36 s on 16 vCPUs (AMD EPYC).", "Our DFT code, r²SCAN single point with band energies (7 atoms, 225 k-points, bands at 4 k-points): 9 s on 4 vCPUs (AMD EPYC).", "Our DFT code, r²SCAN DFPT Γ-point phonons, permittivity and Born charges with their ground state (7 atoms, 120 k-points, further k-points of its own for the field's response): 20 s on 16 vCPUs (AMD EPYC).", "pydefect, finite-size charge corrections, 17 runs: 2 to 4 s each on 4 vCPUs, summing to 42 s.", "Its runs, timed or not, include those on the perfect crystal, and the semilocal search for the defect's structures."]}}